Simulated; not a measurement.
{"material": "amorphous SiO₂/largely crystalline HfO₂ with an oxide layer of 75% Nb and 25% Sc", "family": "dipole layers between amorphous silica and largely crystalline hafnia", "design": {"dopant": "Sc", "codopant": "Nb", "share": 75}, "added_cations_1e14_per_cm2": {"Nb": 5.44, "Sc": 1.81}, "method": "Learned potentials made this structure. NEP89 quenched the two films, and PET-MAD relaxed them, and then, with every mass set to 25 u, melted the middle of the stack at 5000 K, held it at 3200 K for 4.5 ps, cooled it to 1400 K in 9 ps and then to 100 K, and relaxed it. r²SCAN at 500 eV (PAW, Γ point, dipole correction) then relaxed it for up to 12 steps, towards 0.12 eV/Å. Atoms tagged 0 stayed where the potentials put them, and those tagged 2 moved as one body. The undoped stacks' and crystalline oxides' values were calculated beforehand in the DFT code, with the same PAW files. A threshold shift is the vacuum step of a blank, which is the same stack with a layer of HfO₂, less this stack's.", "check_against_measurements": "This method missed its check: for six elements, differences between mean shifts were 0.32 V off, where 0.25 was allowed and predicting no change gives 0.44. That supports a large change's direction, and not its size. The other quantities are unchecked. No measured shift was compared for Nb. Measured with Sc alone, in other stacks: −0.05 V for a whole film of its oxide, with fixed charge taken out (Adachi et al., ECS Transactions 11(4), 157, 2007).", "limits": "There is no silicon channel, gate metal or fixed charge, and the layer was put at the interface by hand. The potentials have no explicit long-range electrostatics. PET-MAD's energies favour large dipoles more than r²SCAN's do, so it probably exaggerates differences between layers. The slab's free faces can set its gap. The melt's height is fixed by an assumed volume for each oxide, which the added thickness mostly repeats.", "note": "This is one small glass. Its step scatters from glass to glass by 0.6 to 1.2 V, depending on the layer, so only the mean of many is a prediction. A state's shares are as the DFT code divides it among the atoms, and another division would give other shares.", "zero_of_the_shifts": "The blank only adds HfO₂ to HfO₂, which should shift nothing, yet its vacuum step lies 0.26 ± 0.05 V from that of the stack with no layer, for an unknown cause. So the zero of these shifts is unsure by about that much, and those from the blank were mostly more negative than the measured ones. This layer's mean shift is negative from the blank and positive from the stack with no layer, so the calculation doesn't show which way it moves a threshold.", "threshold_shift_of_all_cells_V": {"mean": -0.205, "standard_error": 0.066, "cells": 126, "mean_from_the_stack_with_no_layer": 0.056}, "r2SCAN": {"vacuum_step_hafnia_less_silica_eV": -1.281, "slab_gap_eV": 3.449, "highest_filled_state_shares": {"O": 0.95, "Si": 0.0, "Hf": 0.04, "Sc": 0.0, "Nb": 0.0}, "lowest_empty_state_shares": {"O": 0.33, "Si": 0.01, "Hf": 0.03, "Sc": 0.0, "Nb": 0.63}, "threshold_shift_V": -0.239, "largest_force_left_eV_per_angstrom": 0.117, "dopants": {"Nb": {"effective_coordination_number": 4.6, "oxygen_bond_angstrom": 1.923, "share_of_its_oxygens_on_Si": 0.25, "share_of_its_oxygens_on_Hf": 0.54}, "Sc": {"effective_coordination_number": 5.63, "oxygen_bond_angstrom": 2.095, "share_of_its_oxygens_on_Si": 0.0, "share_of_its_oxygens_on_Hf": 1.0}}, "Si_O_Si_bridges": 44, "oxygens_on_one_Si": 8, "O_O_bonds": 0}, "structure_from_the_learned_potentials": {"cell_angstrom": [10.5, 10.5, 30.0], "elements": "O Si O Si O O O Si O O Si Si O O Si Si O Si O Si O O O O O O Si O O Si Si O Si O O O O O O O O O Si O Si Si Si Si O O O O O O O O Si Si O O O O Si Si O O Si O O O O Si O O Hf O Hf O O O O O O O Hf Hf O Hf O O O O O O O O O O O Hf O Hf O O O Hf Hf O Hf O Hf O O O O Hf O O O O O Hf Hf Hf O Hf O Hf O O O O O Hf Hf O Hf Hf Hf O Hf O Hf O O O O O O O O Sc Nb O Nb O O O O O Nb O Nb O O Sc O Nb O Nb", "tags": "10011010111001110001011000111001110010000001100101111000100010110011111012112111111111122212211122222221211122212221212122211111222121122221112211111111111111111111111111", "positions_angstrom": [[7.45, 10.358, 10.857], [8.084, 5.656, 6.895], [2.458, 1.23, 8.091], [0.139, 1.26, 12.504], [4.111, 6.269, 10.261], [4.621, 7.228, 5.8], [2.574, 3.081, 10.107], [8.967, 0.831, 7.479], [3.692, 7.29, 12.73], [6.071, 8.208, 10.887], [3.246, 3.512, 11.513], [7.81, 8.662, 7.096], [7.625, 8.585, 8.73], [8.151, 6.742, 10.933], [3.086, 6.429, 11.528], [6.665, 9.294, 9.848], [8.011, 5.58, 8.523], [2.859, 3.557, 6.062], [8.404, 7.239, 6.568], [7.921, 3.589, 14.975], [5.014, 1.647, 7.538], [1.217, 5.932, 16.3], [5.598, 1.262, 12.682], [6.356, 9.006, 6.464], [0.539, 3.223, 8.26], [4.599, 8.04, 8.263], [5.953, 2.411, 11.561], [9.23, 4.571, 10.771], [6.274, 6.665, 13.062], [5.016, 5.669, 6.214], [3.93, 6.607, 8.69], [7.926, 8.587, 12.776], [1.23, 7.395, 9.508], [2.668, 4.936, 11.987], [9.648, 1.973, 6.531], [4.716, 5.544, 7.792], [0.749, 0.644, 11.099], [10.43, 6.488, 9.247], [6.643, 5.344, 6.13], [5.637, 10.237, 9.053], [2.336, 6.854, 8.447], [2.965, 3.714, 7.673], [6.07, 1.26, 8.685], [7.492, 2.825, 11.703], [7.089, 7.44, 11.917], [10.417, 3.417, 6.741], [4.815, 8.59, 6.734], [2.459, 2.199, 14.042], [9.85, 0.458, 8.774], [9.639, 9.19, 10.896], [6.676, 2.49, 14.846], [2.804, 2.313, 12.481], [1.756, 7.182, 11.019], [3.967, 4.629, 5.467], [7.546, 1.38, 8.037], [0.984, 8.976, 9.339], [8.562, 9.803, 11.915], [3.644, 0.997, 6.949], [3.87, 9.921, 6.519], [9.304, 4.615, 6.51], [3.923, 6.332, 15.317], [1.226, 3.705, 5.758], [8.982, 5.876, 9.828], [8.823, 3.655, 12.051], [8.76, 9.914, 6.691], [3.258, 1.998, 5.702], [0.084, 10.134, 9.973], [6.505, 7.566, 18.719], [5.803, 2.101, 9.993], [8.467, 4.216, 13.55], [1.026, 1.35, 13.896], [2.073, 2.758, 8.626], [10.183, 4.67, 19.013], [3.225, 9.057, 22.711], [10.489, 1.804, 16.735], [6.726, 10.151, 18.842], [1.473, 7.943, 22.997], [1.559, 10.365, 20.567], [10.093, 2.057, 18.704], [1.394, 2.38, 20.808], [9.148, 2.879, 15.769], [5.06, 5.136, 20.216], [4.898, 2.46, 20.797], [9.824, 8.052, 15.043], [1.385, 3.648, 19.177], [3.264, 6.281, 20.355], [4.974, 10.397, 20.672], [10.224, 0.03, 24.099], [8.472, 4.127, 24.526], [4.971, 4.127, 24.533], [1.464, 7.676, 20.854], [8.475, 1.322, 24.474], [1.475, 9.381, 24.523], [5.027, 7.616, 20.89], [3.284, 7.694, 18.963], [8.479, 7.665, 20.692], [10.222, 9.057, 22.71], [8.472, 9.379, 24.525], [4.972, 6.57, 24.476], [3.224, 5.277, 24.102], [10.22, 1.28, 22.515], [3.225, 0.026, 24.102], [1.47, 6.571, 24.468], [8.498, 2.359, 20.862], [1.469, 1.323, 24.472], [10.19, 0.882, 20.429], [10.263, 6.15, 20.439], [8.404, 10.401, 20.689], [6.723, 0.028, 24.102], [3.226, 3.807, 22.711], [8.471, 2.692, 23.0], [3.338, 10.27, 18.584], [6.719, 3.808, 22.712], [3.225, 1.28, 22.52], [4.974, 9.378, 24.529], [2.92, 4.731, 16.348], [6.718, 6.531, 22.52], [1.322, 3.34, 17.145], [6.72, 9.059, 22.71], [1.543, 5.138, 20.673], [10.223, 6.53, 22.515], [8.472, 7.943, 22.999], [6.722, 5.276, 24.104], [1.582, 8.881, 19.141], [5.13, 0.465, 16.5], [8.324, 8.99, 19.162], [5.089, 5.298, 17.352], [3.28, 0.97, 20.47], [1.476, 4.129, 24.525], [3.224, 6.53, 22.518], [4.976, 1.321, 24.478], [7.442, 5.302, 18.572], [8.474, 6.568, 24.469], [4.853, 3.606, 18.88], [6.775, 6.292, 20.388], [10.224, 3.805, 22.71], [4.973, 7.94, 23.0], [1.475, 2.692, 22.998], [10.224, 5.277, 24.099], [10.182, 9.828, 18.998], [6.69, 1.105, 20.362], [9.258, 0.0, 16.358], [4.972, 2.69, 23.002], [6.722, 1.282, 22.518], [2.414, 3.642, 14.75], [9.306, 0.365, 12.88], [0.176, 7.245, 18.718], [3.215, 2.235, 18.883], [6.641, 2.621, 18.902], [1.736, 0.795, 16.559], [4.862, 3.613, 11.678], [8.47, 3.69, 19.357], [8.381, 9.059, 15.646], [4.808, 9.301, 14.305], [4.884, 7.487, 14.206], [3.619, 1.35, 14.822], [6.588, 7.662, 15.752], [1.447, 8.675, 17.003], [8.443, 5.129, 20.833], [2.977, 4.851, 18.619], [5.662, 0.822, 14.579], [7.447, 4.909, 15.845], [0.241, 7.402, 16.741], [8.68, 7.995, 17.29], [4.152, 3.045, 16.873], [4.982, 8.942, 19.251], [10.145, 2.746, 12.187], [6.649, 6.163, 17.045], [7.171, 10.267, 14.719], [3.491, 1.202, 17.031]]}, "structure_after_r2SCAN": {"cell_angstrom": [10.5, 10.5, 30.0], "elements": "O Si O Si O O O Si O O Si Si O O Si Si O Si O Si O O O O O O Si O O Si Si O Si O O O O O O O O O Si O Si Si Si Si O O O O O O O O Si Si O O O O Si Si O O Si O O O O Si O O Hf O Hf O O O O O O O Hf Hf O Hf O O O O O O O O O O O Hf O Hf O O O Hf Hf O Hf O Hf O O O O Hf O O O O O Hf Hf Hf O Hf O Hf O O O O O Hf Hf O Hf Hf Hf O Hf O Hf O O O O O O O O Sc Nb O Nb O O O O O Nb O Nb O O Sc O Nb O Nb", "tags": "10011010111001110001011000111001110010000001100101111000100010110011111012112111111111122212211122222221211122212221212122211111222121122221112211111111111111111111111111", "positions_angstrom": [[7.446, 10.353, 10.863], [8.084, 5.656, 6.895], [2.458, 1.23, 8.091], [0.144, 1.246, 12.472], [4.106, 6.255, 10.252], [4.621, 7.228, 5.8], [2.584, 3.124, 10.082], [8.967, 0.831, 7.479], [3.696, 7.314, 12.676], [6.1, 8.192, 10.874], [3.259, 3.517, 11.492], [7.81, 8.662, 7.096], [7.625, 8.585, 8.73], [8.198, 6.73, 10.932], [3.077, 6.419, 11.511], [6.668, 9.297, 9.844], [8.011, 5.58, 8.523], [2.859, 3.557, 6.062], [8.404, 7.239, 6.568], [7.935, 3.558, 14.84], [5.014, 1.647, 7.538], [1.267, 5.814, 16.112], [5.571, 1.223, 12.594], [6.356, 9.006, 6.464], [0.539, 3.223, 8.26], [4.599, 8.04, 8.263], [5.944, 2.4, 11.531], [9.229, 4.532, 10.691], [6.277, 6.614, 12.991], [5.016, 5.669, 6.214], [3.93, 6.607, 8.69], [7.947, 8.561, 12.777], [1.229, 7.394, 9.502], [2.673, 4.93, 11.988], [9.648, 1.973, 6.531], [4.716, 5.544, 7.792], [0.771, 0.603, 11.092], [10.43, 6.488, 9.247], [6.643, 5.344, 6.13], [5.637, 10.237, 9.053], [2.336, 6.854, 8.447], [2.965, 3.714, 7.673], [6.07, 1.26, 8.685], [7.496, 2.774, 11.646], [7.114, 7.41, 11.89], [10.417, 3.417, 6.741], [4.815, 8.59, 6.734], [2.49, 2.198, 13.932], [9.85, 0.458, 8.774], [9.628, 9.178, 10.877], [6.679, 2.493, 14.709], [2.788, 2.25, 12.362], [1.737, 7.161, 11.012], [3.967, 4.629, 5.467], [7.546, 1.38, 8.037], [0.984, 8.976, 9.339], [8.564, 9.791, 11.903], [3.644, 0.997, 6.949], [3.87, 9.921, 6.519], [9.304, 4.615, 6.51], [3.989, 6.381, 15.25], [1.226, 3.705, 5.758], [8.995, 5.867, 9.807], [8.825, 3.617, 11.96], [8.76, 9.914, 6.691], [3.258, 1.998, 5.702], [0.078, 10.124, 9.963], [6.565, 7.516, 18.485], [5.767, 2.128, 9.961], [8.496, 4.209, 13.437], [1.009, 1.41, 13.876], [2.073, 2.758, 8.626], [10.234, 4.588, 18.753], [3.274, 8.961, 22.451], [10.53, 1.713, 16.499], [6.789, 10.091, 18.591], [1.522, 7.846, 22.737], [1.602, 10.267, 20.317], [10.146, 1.977, 18.457], [1.431, 2.282, 20.561], [9.149, 2.837, 15.634], [5.115, 5.062, 19.974], [4.954, 2.367, 20.545], [9.914, 7.956, 14.782], [1.424, 3.558, 18.943], [3.308, 6.2, 20.1], [5.034, 10.311, 20.429], [10.273, -0.067, 23.84], [8.521, 4.031, 24.266], [5.02, 4.03, 24.273], [1.511, 7.582, 20.588], [8.524, 1.225, 24.215], [1.524, 9.285, 24.264], [5.077, 7.537, 20.633], [3.335, 7.615, 18.714], [8.532, 7.579, 20.436], [10.272, 8.961, 22.45], [8.521, 9.283, 24.266], [5.022, 6.474, 24.216], [3.274, 5.181, 23.842], [10.269, 1.184, 22.255], [3.274, -0.07, 23.842], [1.519, 6.475, 24.209], [8.552, 2.267, 20.601], [1.518, 1.226, 24.212], [10.241, 0.792, 20.174], [10.307, 6.062, 20.178], [8.455, 10.303, 20.444], [6.772, -0.069, 23.842], [3.275, 3.711, 22.451], [8.521, 2.595, 22.74], [3.378, 10.188, 18.368], [6.768, 3.712, 22.452], [3.274, 1.184, 22.26], [5.023, 9.282, 24.269], [3.025, 4.716, 16.186], [6.767, 6.435, 22.26], [1.432, 3.19, 16.906], [6.77, 8.962, 22.45], [1.582, 5.045, 20.427], [10.272, 6.433, 22.256], [8.521, 7.846, 22.74], [6.771, 5.18, 23.844], [1.621, 8.794, 18.88], [5.133, 0.44, 16.39], [8.376, 8.917, 18.912], [5.151, 5.235, 17.182], [3.326, 0.867, 20.229], [1.525, 4.033, 24.266], [3.274, 6.434, 22.258], [5.026, 1.225, 24.218], [7.522, 5.268, 18.336], [8.524, 6.472, 24.21], [4.92, 3.52, 18.655], [6.829, 6.21, 20.15], [10.273, 3.709, 22.45], [5.022, 7.844, 22.741], [1.524, 2.595, 22.738], [10.273, 5.181, 23.839], [10.225, 9.759, 18.735], [6.752, 1.023, 20.108], [9.358, -0.102, 16.079], [5.021, 2.594, 22.742], [6.771, 1.186, 22.258], [2.536, 3.666, 14.566], [9.328, 0.337, 12.868], [0.196, 7.178, 18.465], [3.258, 2.167, 18.676], [6.704, 2.553, 18.658], [1.744, 0.63, 16.423], [4.87, 3.615, 11.696], [8.521, 3.611, 19.093], [8.457, 8.976, 15.365], [4.843, 9.329, 14.198], [4.922, 7.512, 14.115], [3.606, 1.305, 14.702], [6.619, 7.648, 15.554], [1.511, 8.558, 16.748], [8.487, 5.03, 20.59], [3.018, 4.78, 18.4], [5.683, 0.792, 14.488], [7.474, 4.898, 15.665], [0.29, 7.305, 16.48], [8.731, 7.939, 17.009], [4.221, 3.004, 16.681], [5.025, 8.879, 18.997], [10.143, 2.706, 12.088], [6.684, 6.147, 16.849], [7.202, 10.277, 14.601], [3.465, 1.174, 16.85]]}, "run_times": ["melt and quench of 2 cells with the learned potential PET-MAD, 64 runs (170 atoms): 2,147 to 6,907 s each on 4 vCPUs (AMD EPYC, Intel Xeon).", "r²SCAN relaxation, 126 runs (170 atoms): 148 to 974 s each on 16 vCPUs (AMD EPYC, Intel Xeon).", "HSE06 single point, 4 runs (170 atoms): 543 to 800 s each on 16 vCPUs (AMD EPYC, Intel Xeon)."]}